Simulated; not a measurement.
{"formula": "SrCo2AsN", "space_group": "Cmcm", "property": "Bader charges", "method": {"name": "r²SCAN, with Bader's analysis of the density", "program": "our DFT code", "known_error": "In our tests on over 100 crystals, our DFT code's and VASP's mean charges of an element differed by 0.01 e in the median, and by about 0.3 e at most, in perchlorates, where our DFT code's match a calculation with all the electrons."}, "notes": ["A Bader charge is not an oxidation state: in a salt it's usually smaller, and in an alloy it also counts how the atoms share the space.", "Our own script averages the atoms' charges, and gives any maximum of the density on a bond between two like atoms of a non-metal or metalloid to those atoms.", "Electrons between the atoms, as in an electride, count as an atom's unless the density has a maximum there.", "The remaining notes are on the crystal's structure and ground state.", "r²SCAN can give a metal moments that are too large, or that the real one lacks, and can choose the wrong order.", "r²SCAN puts the magnetic metals Cr, Fe and Co too low in energy beside many of their compounds, so this crystal's energy above the hull may be too high."], "values": {"mean_charges_e": {"Sr": 1.41, "Co": 0.39, "As": -0.81, "N": -1.39}, "mean_basin_volumes_Å3": {"Sr": 15.7, "Co": 12.4, "As": 20.3, "N": 13.1}}, "structure": {"cell": {"a": 3.875, "b": 11.039, "c": 6.92}, "sites": [["Sr", "4c", 0, 0.4526, 0.25], ["Co", "8f", 0, 0.1582, 0.0539], ["As", "4c", 0, 0.7298, 0.25], ["N", "4a", 0, 0, 0]], "relaxed_in": "r²SCAN", "starting_structure": "a calculated one from the Alexandria database"}, "ground_state": {"method": "r²SCAN", "program": "our DFT code", "energy_above_hull_meV_per_atom": 36, "magnetic_order": "antiferromagnetic"}, "run_times": {"this_property": ["Our DFT code, r²SCAN single point with Bader charges (20 atoms, 400 k-points, spin-polarised): 1.9 min on 16 vCPUs (AMD EPYC)."]}}